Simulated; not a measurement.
{"material": "GaN with Zn on 12.5% of the cation sites and Ge on 12.5% of the cation sites, stress-free", "series": ["GaN with 6 Zn on cation sites and 6 X on cation sites, in a cell of 48 formula units, stress-free: the element X changes", "GaN with 6 X on cation sites and 6 Ge on cation sites, in a cell of 48 formula units, stress-free: the element X changes", "GaN with n Zn on cation sites and n Ge on cation sites, in a cell of 48 formula units, stress-free: the number n changes"], "method": "Plane-wave PAW DFT in our DFT code, with static nuclei, in a neutral periodic cell of 48 formula units, Ga36Zn6Ge6N48. Structures were searched with the learned potential PET-MAD, which also proposed the steps, and relaxed on r²SCAN+rVV10's forces at the k-point (¼, ¼, ¼). Values in r²SCAN, PBEsol and LDA are each relaxed again in that functional, on its own lattice, and HSE06's are single points on the r²SCAN+rVV10 structures. Energies, gaps and charges are taken on four k-points that include Γ, after a search for lower electronic states, which also tries spin in the main method, and in the others if the gap is narrow. A gap is between the last filled and the first empty level there, a defect's included. The smooth cutoff is centred at 570 eV, or 510 eV in HSE06. The cell's size and c/a are free, and it keeps its hexagonal or cubic shape. The cations are in one fixed quasi-random arrangement. Coordinations are Hoppe's effective ones, with their weighted bond lengths. The layered structure is the wurtzite's own cell, relaxed with each column's mean buckling held at zero, so it needn't be a minimum. Rock salt and zinc blende have a quasi-random arrangement of their own. Two cells' levels are lined up by the mean electrostatic potential at their N atoms. There is no vibrational, surface or interface energy.", "known_errors": ["The checks against measurements give mean differences, for r²SCAN+rVV10 unless another method is named. Our marks were set beforehand. A value's is in brackets, and changes between compositions or stresses have to be within 50% of their size, with 80% going the right way.", "The lattice constant a, against AlScN and GaScN films: 0.8% off on 13 values (mark 1%); the changes are 31% off; 9 of 9 go the right way. This met our marks.", "The ratio c/a, against AlScN, AlBN, GaScN and ZnMgO films: 0.9% off on 20 values (mark 1.5%); the changes are 33% off; 12 of 12 go the right way. This met our marks.", "The HSE06 gap, against AlScN, AlBN, AlYN and ZnMgO films: 12% off on 13 values (mark 10%); the changes are 39% off; 7 of 8 go the right way. This missed our marks.", "The dopant's share past which rock salt is lower than wurtzite, against where it first appears in films: 33% off on 4 values (mark 25%). This missed our marks. It's 49% against 35 to 40% in AlScN, 37% against 58% in ZnMgO, and 19% against 30% in AlCrN.", "Other dopants weren't checked, nor the effects of vacancies or strain.", "VASP's r²SCAN+rVV10 differs by 1% on 7 energies (of 339 meV per formula unit on average).", "In undoped crystals, on 33 energies (of 350 meV per formula unit on average), the differences from the RPA are 3% for r²SCAN+rVV10, 5% for r²SCAN, 9% for PBEsol, 6% for LDA and 4% for HSE06.", "A doped cell's stress-free phases are searched twice, the second time harder. So a lower form may remain.", "Another quasi-random arrangement of the dopants changed 36 energies between phases by 5% on average, and 27 meV per formula unit at most."], "energy_over_the_wurtzite_phase_meV_per_formula_unit": {"layered hexagonal (held flat)": {"r²SCAN+rVV10": 451.6, "r²SCAN": 457.8, "PBEsol": 426.5, "LDA": 443.2, "HSE06": 453.7, "methods_agree_on_the_sign": "yes"}, "rock salt": {"r²SCAN+rVV10": 812.3, "r²SCAN": 867.1, "PBEsol": 777.7, "LDA": 795.5, "HSE06": 874.8, "methods_agree_on_the_sign": "yes"}, "zinc blende": {"r²SCAN+rVV10": -20.9, "r²SCAN": -20.2, "PBEsol": -21.3, "LDA": -23.2, "HSE06": -15.9, "methods_agree_on_the_sign": "yes"}}, "lowest_of_these": {"r²SCAN+rVV10": "zinc blende", "r²SCAN": "zinc blende", "PBEsol": "zinc blende", "LDA": "zinc blende", "HSE06": "zinc blende"}, "changes": {"from": "GaN, stress-free", "the layered hexagonal (held flat) phase's energy over the wurtzite phase's, in meV per formula unit": {"r²SCAN+rVV10": -38.6, "r²SCAN": -37.6, "PBEsol": -41.6, "LDA": -43.8, "HSE06": -36.0, "methods_agree_on_the_sign": "yes"}, "the rock salt phase's energy over the wurtzite phase's, in meV per formula unit": {"r²SCAN+rVV10": -79.0, "r²SCAN": -80.0, "PBEsol": -82.8, "LDA": -85.1, "HSE06": -80.3, "methods_agree_on_the_sign": "yes"}, "the zinc blende phase's energy over the wurtzite phase's, in meV per formula unit": {"r²SCAN+rVV10": -34.6, "r²SCAN": -34.2, "PBEsol": -32.9, "LDA": -34.0, "HSE06": -34.8, "methods_agree_on_the_sign": "yes"}, "the wurtzite phase's gap, in eV": {"r²SCAN+rVV10": -1.06, "r²SCAN": -1.05, "PBEsol": -1.0, "LDA": -1.06, "HSE06": -1.01, "methods_agree_on_the_sign": "yes"}, "the wurtzite phase's last filled and first empty levels, in eV": {"HSE06": [0.8, -0.21]}}, "phases": {"wurtzite": {"search": "PET-MAD relaxed 51 starts, of which 51 kept this phase, and r²SCAN+rVV10 refined 2.", "r²SCAN+rVV10": {"a_A": 3.18, "c_A": 5.183, "c_over_a": 1.63, "mean_u": 0.3766, "least_and_most_buckling_of_a_column_A": [0.58, 0.7], "volume_per_cation_site_A3": 22.7, "by_element": {"Ga": {"coordination": 3.9, "bond_A": 1.94, "bader_charge_e": 1.67}, "Ge": {"coordination": 3.9, "bond_A": 1.879, "bader_charge_e": 2.07}, "Zn": {"coordination": 4.0, "bond_A": 2.011, "bader_charge_e": 1.12}, "N": {"coordination": 3.9, "bond_A": 1.939, "bader_charge_e": -1.65}}}, "r²SCAN": {"a_A": 3.188, "c_A": 5.194}, "PBEsol": {"a_A": 3.186, "c_A": 5.194}, "LDA": {"a_A": 3.155, "c_A": 5.147}, "gap_eV": {"r²SCAN+rVV10": 1.31, "r²SCAN": 1.31, "PBEsol": 0.89, "LDA": 1.07, "HSE06": 2.25}}, "layered hexagonal (held flat)": {"r²SCAN+rVV10": {"a_A": 3.305, "c_A": 4.699, "c_over_a": 1.422, "mean_u": 0.5, "least_and_most_buckling_of_a_column_A": [0.0, 0.0], "volume_per_cation_site_A3": 22.22, "by_element": {"Ga": {"coordination": 3.5, "bond_A": 1.937, "bader_charge_e": 1.7}, "Ge": {"coordination": 4.0, "bond_A": 1.91, "bader_charge_e": 2.11}, "Zn": {"coordination": 3.5, "bond_A": 1.996, "bader_charge_e": 1.15}, "N": {"coordination": 3.5, "bond_A": 1.938, "bader_charge_e": -1.68}}}, "r²SCAN": {"a_A": 3.306, "c_A": 4.738}, "PBEsol": {"a_A": 3.31, "c_A": 4.719}, "LDA": {"a_A": 3.281, "c_A": 4.67}, "gap_eV": {"r²SCAN+rVV10": 1.09, "r²SCAN": 1.11, "PBEsol": 0.66, "LDA": 0.85, "HSE06": 2.05}, "last_filled_and_first_empty_levels'_shifts_from_the_wurtzite_phase_eV": {"HSE06": [0.19, -0.01]}}, "rock salt": {"search": "PET-MAD relaxed 51 starts, of which 51 kept this phase, and r²SCAN+rVV10 refined 2.", "r²SCAN+rVV10": {"a_A": 4.218, "volume_per_cation_site_A3": 18.76, "by_element": {"Ga": {"coordination": 5.9, "bond_A": 2.104, "bader_charge_e": 1.75}, "Ge": {"coordination": 5.9, "bond_A": 2.034, "bader_charge_e": 2.12}, "Zn": {"coordination": 5.9, "bond_A": 2.181, "bader_charge_e": 1.22}, "N": {"coordination": 5.8, "bond_A": 2.101, "bader_charge_e": -1.73}}}, "r²SCAN": {"a_A": 4.228}, "PBEsol": {"a_A": 4.229}, "LDA": {"a_A": 4.19}, "gap_eV": {"r²SCAN+rVV10": 0.5, "r²SCAN": 0.5, "PBEsol": 0.04, "LDA": 0.04, "HSE06": 1.35}, "last_filled_and_first_empty_levels'_shifts_from_the_wurtzite_phase_eV": {"HSE06": [-0.05, -0.95]}}, "zinc blende": {"search": "PET-MAD relaxed 51 starts, of which 51 kept this phase, and r²SCAN+rVV10 refined 2.", "r²SCAN+rVV10": {"a_A": 4.492, "volume_per_cation_site_A3": 22.66, "by_element": {"Ga": {"coordination": 4.0, "bond_A": 1.941, "bader_charge_e": 1.66}, "Ge": {"coordination": 3.9, "bond_A": 1.875, "bader_charge_e": 2.06}, "Zn": {"coordination": 4.0, "bond_A": 2.013, "bader_charge_e": 1.11}, "N": {"coordination": 3.9, "bond_A": 1.939, "bader_charge_e": -1.64}}}, "r²SCAN": {"a_A": 4.502}, "PBEsol": {"a_A": 4.5}, "LDA": {"a_A": 4.459}, "gap_eV": {"r²SCAN+rVV10": 1.53, "r²SCAN": 1.53, "PBEsol": 1.11, "LDA": 1.32, "HSE06": 2.47}, "last_filled_and_first_empty_levels'_shifts_from_the_wurtzite_phase_eV": {"HSE06": [-0.27, -0.05]}}}, "r²SCAN+rVV10_structure_of_the_wurtzite_phase": {"cell_A": [[9.541, 0.0, 0.0], [0.0, 11.017, 0.0], [0.0, 0.0, 10.366]], "fractional_positions": {"Ga": "0.9991 0.9975 0.9987; 0.1691 0.2491 0.9979; 0.0019 0.1656 0.2509; 0.1657 0.4134 0.2518; 0.0025 0.9990 0.5022; 0.1694 0.2461 0.5038; 0.0017 0.1665 0.7489; 0.1673 0.4148 0.7461; 0.0008 0.4985 0.9967; 0.9975 0.6662 0.2527; 0.1685 0.9219 0.2529; 0.0003 0.5015 0.5039; 0.1626 0.7538 0.5036; 0.0006 0.6680 0.7480; 0.1695 0.9163 0.7489; 0.3323 0.1643 0.2499; 0.4982 0.4152 0.2505; 0.4974 0.2462 0.5050; 0.3311 0.4995 0.9966; 0.5003 0.7516 0.9927; 0.5004 0.9230 0.2534; 0.5020 0.7546 0.5030; 0.4979 0.9163 0.7508; 0.8333 0.2496 0.9963; 0.6654 0.1649 0.2510; 0.6644 0.0000 0.5023; 0.8331 0.2454 0.5029; 0.6622 0.1676 0.7483; 0.8322 0.4157 0.7479; 0.6680 0.4990 0.9948; 0.8307 0.7538 0.9959; 0.8310 0.9215 0.2535; 0.6659 0.4998 0.5037; 0.8351 0.7533 0.5029; 0.6667 0.6667 0.7475; 0.8333 0.9187 0.7508", "Ge": "0.1688 0.7504 0.9958; 0.4986 0.2515 0.9976; 0.3338 0.6642 0.2495; 0.3319 0.4981 0.5022; 0.8352 0.4151 0.2520; 0.6685 0.6670 0.2528", "Zn": "0.3388 0.9997 0.9973; 0.3332 0.0010 0.5044; 0.3353 0.1646 0.7496; 0.4999 0.4153 0.7475; 0.3340 0.6687 0.7462; 0.6642 0.9997 0.9984", "N": "0.9988 0.9994 0.1877; 0.1654 0.2515 0.1876; 0.0002 0.1672 0.4372; 0.1694 0.4208 0.4384; 0.0005 0.0008 0.6891; 0.1604 0.2525 0.6869; 0.0006 0.1657 0.9396; 0.1660 0.4176 0.9374; 0.9946 0.4975 0.1904; 0.1713 0.7447 0.1852; 0.9984 0.6652 0.4370; 0.1603 0.9122 0.4348; 0.9986 0.5008 0.6894; 0.1600 0.7511 0.6863; 0.0047 0.6675 0.9438; 0.1616 0.9073 0.9408; 0.3339 0.9985 0.1930; 0.5017 0.2528 0.1836; 0.3334 0.1745 0.4332; 0.4951 0.4220 0.4371; 0.3327 0.9936 0.6937; 0.5050 0.2490 0.6845; 0.3391 0.1758 0.9466; 0.4993 0.4163 0.9494; 0.3315 0.5039 0.1907; 0.5010 0.7406 0.1919; 0.3323 0.6617 0.4321; 0.5057 0.9128 0.4360; 0.3276 0.4987 0.6769; 0.5071 0.7497 0.6844; 0.3281 0.6667 0.9467; 0.5021 0.9093 0.9351; 0.6673 0.0013 0.1931; 0.8329 0.2569 0.1893; 0.6663 0.1686 0.4367; 0.8338 0.4157 0.4326; 0.6681 0.0008 0.6890; 0.8336 0.2498 0.6890; 0.6613 0.1778 0.9391; 0.8349 0.4177 0.9385; 0.6732 0.5023 0.1933; 0.8271 0.7478 0.1897; 0.6687 0.6652 0.4318; 0.8337 0.9173 0.4401; 0.6738 0.5033 0.6854; 0.8341 0.7506 0.6890; 0.6676 0.6636 0.9392; 0.8381 0.9148 0.9366"}}, "run_times": ["one phase's search with PET-MAD, and its r²SCAN+rVV10 relaxations in our DFT code, 6 runs (96 atoms): 111 to 169 s each on 8 vCPUs (AMD EPYC, AMD EPYC 9755).", "one route's r²SCAN+rVV10 relaxations and elastic bands in our DFT code, with starts and steps from PET-MAD (96 atoms): 869 s on 8 vCPUs (AMD EPYC 9755).", "r²SCAN+rVV10 single points in our DFT code, with a search for lower electronic states and Bader charges (96 atoms): 707 s on 8 vCPUs (AMD EPYC 9755).", "the phases, bands and saddle relaxed again in r²SCAN, in our DFT code, with steps from PET-MAD (96 atoms): 653 s on 8 vCPUs (AMD EPYC 9755).", "r²SCAN single points in our DFT code, with a search for lower electronic states (96 atoms): 368 s on 8 vCPUs (AMD EPYC 9755).", "the phases, bands and saddle relaxed again in PBEsol, in our DFT code, with steps from PET-MAD (96 atoms): 601 s on 8 vCPUs (AMD EPYC 9755).", "PBEsol single points in our DFT code, with a search for lower electronic states (96 atoms): 476 s on 8 vCPUs (Intel Xeon 6975P-C).", "the phases, bands and saddle relaxed again in LDA, in our DFT code, with steps from PET-MAD (96 atoms): 419 s on 8 vCPUs (AMD EPYC 9755).", "LDA single points in our DFT code, with a search for lower electronic states (96 atoms): 165 s on 8 vCPUs (AMD EPYC 9755).", "HSE06 single points in our DFT code, with a search for lower electronic states (96 atoms): 90 s on one H100."]}